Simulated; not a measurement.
{"formula": "KLaSiSe4", "space_group": "P2_1", "property": "lattice thermal conductivity", "of": {"temperature_K": 600}, "method": {"name": "the phonons' Boltzmann equation with three-phonon, four-phonon and isotope scattering, and wave-like tunnelling between branches, on forces from r²SCAN+rVV10", "program": "The DFT code, phono3py 4.13 and FourPhonon 1.3, with our own scripts for the force constants", "known_error": "In our test of r²SCAN near 300 K on 7 crystals with such strongly damped phonons, it was typically a factor of 1.4 from the measured value, and mostly too low."}, "notes": ["The crystal is taken as perfectly ordered, and any mixing of its elements on one kind of site, as in a solid solution, would usually lower the conductivity, and greatly if their masses differ widely.", "The conductivity is a mean over directions, for the perfect lattice as it is at 0 K, whether or not that survives to this temperature.", "The force constants were fitted to the forces in 142 randomly displaced supercells, with Born charges found by perturbation theory with r²SCAN.", "The strongest bonds set the cubic forces' share, which says little of a loosely held atom.", "The carriers' medians are weighted by the heat that each mode carries, and that of the free path needn't be the product of the other two. These medians follow whichever modes still carry the heat, so more scattering can raise them.", "Branches are counted from the lowest at each wavevector.", "The phonons' mesh has 567 wavevectors, and a listed mode's share of the heat is that of all its equivalent wavevectors together. The modes nearest Γ also stand for the longer waves that the mesh misses, so their shares, and those of the lowest frequencies, depend on the mesh. The four-phonon rates are sampled at random, so the lifetime and share of a mode that is scattered mostly that way can be far off.", "Tunnelling between branches is in the conductivity, and is left out of the shares of the heat and of the medians.", "An element's sites are numbered in the order in which the structure lists them.", "Wavevectors q are in the reciprocal axes of the conventional cell.", "The remaining notes are on the crystal's structure and ground state.", "The gap in r²SCAN+rVV10 is typically 20 to 30% too narrow, by our tests."], "caution": "Some of these results are doubtful; see the notes after them.", "structure": {"cell": {"a": 6.812, "b": 6.967, "c": 8.915, "beta": 107.93}, "sites": [["K", "2a", 0.2325, 0, 0.4342], ["La", "2a", 0.2688, 0.0103, 0.947], ["Si", "2a", 0.2877, 0.4829, 0.1892], ["Se", "2a", 0.0922, 0.4814, 0.3506], ["Se", "2a", 0.099, 0.449, 0.9305], ["Se", "2a", 0.4769, 0.7411, 0.7611], ["Se", "2a", 0.4883, 0.75, 0.2269]], "relaxed_in": "r²SCAN+rVV10", "starting_structure": "a calculated one from the Materials Project"}, "values": {"conductivity_W_per_m_K": 0.4, "conductivity_by_axis_W_per_m_K": {"a": 0.48, "b": 0.46, "c": 0.3}, "principal_conductivities_W_per_m_K": [0.27, 0.46, 0.48], "isotopically_pure_conductivity_W_per_m_K": 0.41, "conductivity_in_100_nm_grains_W_per_m_K": 0.38, "conductivity_by_axis_within_one_100_nm_grain_W_per_m_K": {"a": 0.45, "b": 0.43, "c": 0.28}, "frequency_below_which_heat_is_carried_in_100_nm_grains_cm-1": {"50%": 28, "90%": 142}, "percent_of_heat_by_the_lowest_three_branches_in_100_nm_grains": 72, "lattice_thermal_diffusivity_mm2_per_s": 0.29, "isochoric_heat_capacity_MJ_per_m3_K": 1.41, "heat_carriers": {"median_free_path_nm": 6.0, "median_speed_km_per_s": 1.6, "median_lifetime_ps": 3.4, "percent_of_heat_capacity_that_carries_half_the_heat": 0.71}, "frequency_below_which_heat_is_carried_cm-1": {"50%": 25, "90%": 137}, "percent_of_heat_by_frequency_cm-1": {"0 to 20": 37, "20 to 40": 36, "40 to 60": 6, "60 to 80": 3, "80 to 100": 3, "100 to 120": 2, "120 to 140": 4, "140 to 160": 2, "160 to 180": 3, "over 180": 4}, "percent_of_heat_by_branch": {"1": 26, "2": 26, "3": 23, "4": 2, "5": 1, "6": 1, "7 to 42": 21}, "modes_that_carry_the_most_heat": [{"branch": 3, "at": "q = (1/9, 0, 0)", "equivalent_wavevectors": 2, "frequency_cm-1": 18, "speed_km_per_s": 3.3, "lifetime_ps": 13, "percent_of_heat": 4.2}, {"branch": 3, "at": "q = (0, 1/9, 0)", "equivalent_wavevectors": 2, "frequency_cm-1": 18, "speed_km_per_s": 3.1, "lifetime_ps": 9.1, "percent_of_heat": 2.5}, {"branch": 1, "at": "q = (1/9, 1/9, 0)", "equivalent_wavevectors": 4, "frequency_cm-1": 13, "speed_km_per_s": 1.7, "lifetime_ps": 15, "percent_of_heat": 2.1}, {"branch": 2, "at": "q = (1/9, 0, 0)", "equivalent_wavevectors": 2, "frequency_cm-1": 11, "speed_km_per_s": 2.1, "lifetime_ps": 15, "percent_of_heat": 2.0}, {"branch": 3, "at": "q = (0, 0, 1/7)", "equivalent_wavevectors": 2, "frequency_cm-1": 16, "speed_km_per_s": 2.7, "lifetime_ps": 9.0, "percent_of_heat": 1.9}, {"branch": 2, "at": "q = (0, 1/9, 1/7)", "equivalent_wavevectors": 4, "frequency_cm-1": 14, "speed_km_per_s": 1.7, "lifetime_ps": 11, "percent_of_heat": 1.7}, {"branch": 3, "at": "q = (1/9, 1/9, 0)", "equivalent_wavevectors": 4, "frequency_cm-1": 24, "speed_km_per_s": 2.9, "lifetime_ps": 4.1, "percent_of_heat": 1.7}, {"branch": 2, "at": "q = (0, 1/9, 0)", "equivalent_wavevectors": 2, "frequency_cm-1": 9, "speed_km_per_s": 1.7, "lifetime_ps": 19, "percent_of_heat": 1.6}], "heat_capacity_weighted_anharmonic_linewidth_percent_of_frequency": 7.8, "that_linewidth_without_four_phonon_scattering_percent": 5.1, "cubic_forces_at_classical_thermal_displacements_percent_of_harmonic": 27, "four_phonon_percent_of_heat_carrying_phonons_scattering": 18, "tunnelling_percent_of_conductivity": 43}, "ground_state": {"method": "r²SCAN+rVV10", "program": "dft", "energy_above_hull_meV_per_atom": 0, "magnetic_order": "none"}, "notes_on_the_results": {"notes": ["The direction of the lowest principal value lies 3° from the normal to a and b.", "The conductivity would be 15% higher without four-phonon scattering, and unchanged in the relaxation-time approximation.", "Our own correction for the longest sound waves, which phono3py's mesh samples poorly, gives 8% of the conductivity.", "The grains' walls are taken to scatter every phonon. The conductivity in grains includes 0.17 W/(m K) of tunnelling, which was calculated again with the walls' scattering added to the modes' widths. The values by axis within one grain include tunnelling.", "Tunnelling isn't calculated again for the mean values without four-phonon scattering and with one isotope of each element, but is held at 0.17 W/(m K).", "By the fitted force constants, the lowest optical mode at Γ is 53 cm⁻¹, with 73% of its kinetic energy on Se (35% on Se2 and 19% on Se4) and 21% on La; and the lowest mode of the waves that double the cell, at q = (0, 0, 1/2), is 23 cm⁻¹, moving the atoms mostly along b, with 63% of its kinetic energy on Se (19% on Se2 and 15% on Se1) and 30% on La. Under 40 cm⁻¹ the fit can be off by tens of cm⁻¹, and can hide a weak instability. A mode can be low because its atoms are heavy, so these shares needn't show which atom is held most loosely.", "At 600 K its phonons are strongly damped. Heat then also shifts their frequencies, which is left out, and can change the value by a third or more.", "A separate calculation of its harmonic spectrum, by frozen waves, found no imaginary mode at its own wavevectors."]}, "run_times": {"this_property": ["Drawing of randomly displaced supercells: 2 s on 4 vCPUs (Intel Xeon).", "r²SCAN+rVV10 single point, 146 runs: from 9 s (42 atoms, 6 k-points) to 52 s (70 atoms, 12 k-points) on 16 vCPUs, summing to 44 min.", "r²SCAN DFPT permittivity and Born charges with their ground state (14 atoms, 40 k-points, further k-points of its own for the field's response): 36 s on 16 vCPUs (AMD EPYC).", "phono3py and FourPhonon, phonon Boltzmann transport with three-phonon scattering and randomly sampled four-phonon processes, after a fit of force constants to given forces (14 atoms, 567 three-phonon q-points): 8.1 min on 16 vCPUs (Intel Xeon).", "Together these used 14 vCPU-hours."]}}